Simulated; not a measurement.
{"formula": "La3Si6N11", "space_group": "P4bm", "property": "lattice thermal conductivity", "of": {"temperature_K": 300}, "method": {"name": "the phonons' Boltzmann equation with three-phonon, four-phonon and isotope scattering, and wave-like tunnelling between branches, on forces from r²SCAN", "program": "The DFT code, phono3py 4.13 and FourPhonon 1.3, with our own scripts for the force constants", "known_error": "Our test against measurement left out runs that failed such a check."}, "notes": ["An element's sites are numbered in the order in which the structure lists them.", "Wavevectors q are in the reciprocal axes of the conventional cell.", "The remaining notes are on the crystal's structure and ground state.", "The gap in r²SCAN is typically 20 to 30% too narrow, by our tests."], "caution": "Some of these results are doubtful; see the notes after them.", "structure": {"cell": {"a": 10.197, "c": 4.85}, "sites": [["La", "2a", 0, 0, 0], ["La", "4c", 0.181, 0.681, 0.0132], ["Si", "4c", 0.3833, 0.8833, 0.0442], ["Si", "8d", 0.0783, 0.2094, 0.5344], ["N", "2b", 0.5, 0, 0.0696], ["N", "4c", 0.3463, 0.8463, 0.6981], ["N", "8d", 0.0744, 0.233, 0.1817], ["N", "8d", 0.0799, 0.822, 0.6406]], "relaxed_in": "r²SCAN", "starting_structure": "a measured one from the Crystallography Open Database"}, "values": {"conductivity_W_per_m_K": null}, "ground_state": {"method": "r²SCAN", "program": "dft", "energy_above_hull_meV_per_atom": 0, "magnetic_order": "none"}, "notes_on_the_results": {"notes": ["The conductivity isn't settled, since the mesh of phonons is too coarse for it.", "The solution itself came to 7.48 W/(m K), as a mean over directions. That and the figures below may be far off, and count as no values. The force constants were fitted to the forces in 36 randomly displaced supercells, with Born charges found by perturbation theory with r²SCAN.", "By direction, the solution came to 6.21 W/(m K) in the plane of a and b, and 10.0 along c.", "The heat capacity is 2.07 MJ/(m³ K). In displacements as large as classical thermal motion's, the cubic forces are 12% of the harmonic ones. The strongest bonds set that figure, which says little of a loosely held atom. Over all the modes, most of which carry little heat, the phonons' widths are on average 0.9% of their frequencies. Four-phonon collisions make 2% of the scattering of those that carry the heat.", "Half of the heat is carried by phonons below 58 cm⁻¹, and nine tenths below 328, in a spectrum that reaches 1157 and whose widest gap runs from 1031 to 1128. Half is carried by free paths of over 87 nm, in modes that hold 0.36% of the heat capacity. Half is carried by phonons that are faster than 3.5 km/s, and half by those that live longer than 25 ps. These medians follow whichever modes still carry the heat, so more scattering can raise them.", "By frequency, in steps of 50 cm⁻¹ from zero, the shares of the heat are 21, 55, 5, 2, 2, 3, 2, 3 and 2%, with 4% above 450. By branch, counted from the lowest at each wavevector, the first 6 carry 25, 26, 16, 1, 1 and 8%, and the other 114 together 24%.", "These are the 8 modes with the largest shares of the heat on this mesh of 81 wavevectors, each with its number of equivalent wavevectors, its frequency, speed and lifetime, and their joint share: branch 3 at q = (0, 0, 1/9), ×2, 58 cm⁻¹, 6.7 km/s, 92 ps, 15.1%; branch 2 at q = (1/3, 0, 0), ×4, 56 cm⁻¹, 4.5 km/s, 33 ps, 8.8%; branch 1 at q = (1/3, 0, 0), ×4, 45 cm⁻¹, 3.5 km/s, 50 ps, 7.9%; branch 1 at q = (0, 0, 1/9), ×2, 33 cm⁻¹, 4.1 km/s, 110 ps, 6.8%; branch 2 at q = (0, 0, 1/9), ×2, 33 cm⁻¹, 4.1 km/s, 110 ps, 6.8%; branch 1 at q = (1/3, 0, 1/9), ×8, 55 cm⁻¹, 3.3 km/s, 28 ps, 6.3%; branch 2 at q = (1/3, 0, 1/9), ×8, 62 cm⁻¹, 3.6 km/s, 20 ps, 5.3%; branch 6 at q = (1/3, 0, 0), ×4, 82 cm⁻¹, 4.5 km/s, 13 ps, 3.4%. The modes nearest Γ also stand for the longer waves that the mesh misses, so their shares, and those of the lowest frequencies, depend on the mesh.", "It would be 2% higher without four-phonon scattering, 1% higher with one isotope of each element, and the same by relaxation times. Tunnelling between modes gives 8% of it, or 0.61 W/(m K), which is left out of the shares of the heat above. Our own correction for the longest sound waves, which phono3py's mesh samples poorly, gives 19% of the conductivity. In grains of 100 nm, whose walls scatter every phonon, it is 3.99 W/(m K), or 53% as much. Of the heat in those grains, tunnelling aside, half is carried below 88 cm⁻¹ and nine tenths below 423, and the lowest three branches carry 42%. With the bulk crystal's tunnelling, the conductivity within such a grain is 3.96 W/(m K) along a, 3.96 along b and 4.05 along c. Tunnelling isn't calculated again for the mean values without four-phonon scattering, with one isotope of each element and in grains, but is held at 0.61 W/(m K).", "By the fitted force constants, the lowest optical mode at Γ is 75 cm⁻¹, moving the atoms mostly along c, with 92% of its kinetic energy on La (92% on La2); and the lowest mode of the waves that double the cell, at X, is 61 cm⁻¹, moving the atoms mostly along c, with 77% of its kinetic energy on La (67% on La2 and 10% on La1), 12% on Si and 11% on N.", "A separate calculation of its harmonic spectrum, by frozen waves, found no imaginary mode at its own wavevectors."]}, "run_times": {"this_property": ["Drawing of randomly displaced supercells: 3 s on 4 vCPUs (AMD EPYC).", "r²SCAN single point, 40 runs: from 15 s (200 atoms, 1 k-point) to 52 s (200 atoms, 4 k-points) on 16 vCPUs (AMD EPYC), summing to 19 min.", "r²SCAN DFPT permittivity and Born charges with their ground state (40 atoms, 24 k-points, further k-points of its own for the field's response): 41 s on 16 vCPUs (AMD EPYC).", "phono3py and FourPhonon, phonon Boltzmann transport with three-phonon scattering and randomly sampled four-phonon processes, after a fit of force constants to given forces (40 atoms, 81 three-phonon q-points): 4.2 min on 16 vCPUs (Intel Xeon).", "Together these used 6.4 vCPU-hours."]}}